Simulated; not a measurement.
{"formula": "Tl4Ta2S11", "space_group": "P-1", "property": "relaxed structure and formation energy", "method": {"name": "r²SCAN+rVV10", "program": "our DFT code", "known_error": "On compounds with a large volume per atom in our tests, it missed measured formation enthalpies by 0.06 eV per atom and volumes by 1.7% on average. Its competing phases and elements may have used any of our builds. Put on one zero, their energies agreed within 0.13 meV per atom in nine of ten, but about one magnetic run in fifty ended in another state."}, "notes": ["A learned potential took the relaxation's first steps, and DFT finished it. No distortion of lower symmetry was looked for, except any that an order of spins or orbitals brings, so the crystal may be unstable against one.", "The values with spin–orbit coupling rest on a further run, with no atom moved. All the others leave it out. In our tests on six compounds, our DFT code and VASP differed by 0.01 eV per atom on average in the coupling's effect on the formation energy.", "The hull is built from a list of measured and predicted phases of these elements, in the same method. Most of those were relaxed by a learned potential and then loosely by DFT, which in a few left the potential's cell as it was.", "In our tests the cohesive energies of 22 transition metals missed by 0.4 eV per atom on average, and a compound carries its elements' errors in proportion.", "Without spin–orbit coupling, which lowers free atoms of Tl, Pb, Bi and Po, the cohesive energy is too high.", "A label such as Tl1 counts that element's sites, in the structure's order.", "The formation energy is relative to hcp Tl, bcc Ta and orthorhombic S₈.", "Our list of phases has no other structure of this formula, so none was compared.", "The gap in r²SCAN+rVV10 is typically 20 to 30% too narrow, by our tests."], "values": {"formation_energy_eV_per_atom": -0.667, "energy_above_hull_meV_per_atom": 0, "cohesive_energy_eV_per_atom": 4.19, "band_gap_eV": 1.59, "gap_is_direct": false, "least_direct_gap_eV": 1.64, "density_g_per_cm3": 5.88, "volume_Å3_per_atom": 25.45, "magnetic_order": "none", "formation_energy_with_spin_orbit_eV_per_atom": -0.629, "band_gap_with_spin_orbit_eV": 1.54, "least_direct_gap_with_spin_orbit_eV": 1.6, "dimensions_of_bonding": 3, "is_polar": false, "nearest_neighbours_Å": {"S–S": 2.08, "Ta–S": 2.28, "Tl–S": 2.95}, "neighbours": {"Tl1": "9 S at 3.06 to 3.55 Å and 1 Tl at 3.78 Å [2 more S at 3.85 to 3.87 Å]", "Tl2": "7 S at 2.95 to 3.45 Å [1 more S at 3.65 Å]", "Tl3": "6 S at 3.00 to 3.28 Å and 1 Tl at 3.79 Å [1 more S at 3.70 Å]", "Tl4": "9 S at 3.00 to 3.71 Å, 1 Ta at 3.76 Å and 1 Tl at 3.78 Å [1 more S at 4.37 Å]", "Ta1 and Ta2": "7 S at 2.28 to 2.75 Å [distorted TaS₇ pentagonal bipyramid]", "S1, S2, S3 and S8": "1 S at 2.08 to 2.10 Å, 1 Ta at 2.43 to 2.46 Å (S–S–Ta 64 to 68°) and 3 Tl at 3.06 to 3.55 Å", "S4": "1 S at 2.08 Å, 2 Ta at 2.52 and 2.75 Å and 2 Tl at 3.16 and 3.28 Å", "S5": "1 S at 2.09 Å, 1 Ta at 2.44 Å (S–S–Ta 65°) and 1 Tl at 3.51 Å", "S6 and S11": "1 Ta at 2.28 to 2.30 Å and 4 Tl at 2.95 to 3.36 Å", "S7": "1 S at 2.08 Å, 2 Ta at 2.50 and 2.73 Å and 3 Tl (1 at 3.42, 1 at 3.44 and 1 at 3.47 Å)", "S9": "1 S at 2.10 Å, 1 Ta at 2.44 Å (S–S–Ta 65°) and 2 Tl at 3.15 and 3.36 Å", "S10": "2 Ta at 2.48 and 2.50 Å (86° apart) and 2 Tl at 3.00 and 3.03 Å"}, "shortest_distances_of_other_pairs_Å": {"Ta–Ta": 3.41}, "lowest_mixture_of_other_formulas": [{"formula": "Tl3TaS4", "space_group": "I-43m", "share_of_atoms": 0.471, "formation_energy_eV_per_atom": -0.79, "structure_is_from": "the Materials Project"}, {"formula": "TlTaS5", "space_group": "P2_1/c", "share_of_atoms": 0.412, "formation_energy_eV_per_atom": -0.69, "structure_is_by_analogy": true}, {"formula": "S", "share_of_atoms": 0.118}], "energy_above_that_mixture_meV_per_atom": -12}, "measured": ["Measured at an unlisted temperature: a = 7.837 Å, b = 8.902 Å, c = 13.176 Å, α = 72.69°, β = 88.74° and γ = 85.67° (Teske and Bensch, Zeitschrift für anorganische und allgemeine Chemie 627, 385, 2001; COD 1535383). The relaxed volume is 1.1% smaller. In the measured cell, the relaxed fractional coordinates put every atom within 0.08 Å of its measured place.", "Measured: volume 25.74 Å³/atom (diffraction)."], "structure": {"cell": {"a": 7.716, "b": 8.872, "c": 13.251, "alpha": 73.02, "beta": 88.76, "gamma": 85.9}, "sites": [["Tl", "2i", 0.0035, 0.278, 0.3834], ["Tl", "2i", 0.2494, 0.5902, 0.9169], ["Tl", "2i", 0.2819, 0.0278, 0.9316], ["Tl", "2i", 0.4347, 0.2391, 0.522], ["Ta", "2i", 0.1644, 0.8887, 0.3105], ["Ta", "2i", 0.3824, 0.631, 0.198], ["S", "2i", 0.0295, 0.3208, 0.616], ["S", "2i", 0.0966, 0.9337, 0.7484], ["S", "2i", 0.1028, 0.5589, 0.1532], ["S", "2i", 0.1081, 0.8003, 0.1318], ["S", "2i", 0.1322, 0.1381, 0.1693], ["S", "2i", 0.2296, 0.9593, 0.4571], ["S", "2i", 0.2307, 0.5989, 0.3903], ["S", "2i", 0.3826, 0.5156, 0.685], ["S", "2i", 0.4583, 0.3467, 0.257], ["S", "2i", 0.4666, 0.8675, 0.2465], ["S", "2i", 0.4813, 0.2994, 0.9636]], "relaxed_in": "r²SCAN+rVV10", "before_relaxation": {"source": "a measured one from the Crystallography Open Database", "space_group": "P-1", "cell": {"a": 7.837, "b": 8.902, "c": 13.176, "alpha": 72.69, "beta": 88.74, "gamma": 85.67}, "sites": [["Tl", "2i", 0.0016, 0.2809, 0.382], ["Tl", "2i", 0.249, 0.5836, 0.9148], ["Tl", "2i", 0.2805, 0.0342, 0.9317], ["Tl", "2i", 0.4362, 0.2377, 0.5264], ["Ta", "2i", 0.1626, 0.8912, 0.3095], ["Ta", "2i", 0.3792, 0.6347, 0.1955], ["S", "2i", 0.027, 0.3195, 0.6167], ["S", "2i", 0.0966, 0.9327, 0.7501], ["S", "2i", 0.104, 0.5601, 0.1519], ["S", "2i", 0.107, 0.8018, 0.13], ["S", "2i", 0.1286, 0.1423, 0.1677], ["S", "2i", 0.2274, 0.9607, 0.4554], ["S", "2i", 0.2299, 0.5995, 0.3903], ["S", "2i", 0.3858, 0.5087, 0.6865], ["S", "2i", 0.4588, 0.3504, 0.2578], ["S", "2i", 0.4595, 0.8722, 0.243], ["S", "2i", 0.4888, 0.2976, 0.967]]}}, "notes_on_the_results": {"notes": ["Through its 6 to 9 S, each Tl shares faces with 0 to 2 Tl and 0 to 3 Ta, edges with 3 to 4 Tl and 0 to 3 Ta, and corners with 5 Tl and 1 to 3 Ta. Through its 7 S, Ta1 shares faces with 2 Tl and 1 Ta, edges with 3 Tl, and corners with 6 Tl. Through its 7 S, Ta2 shares faces with 3 Tl and 1 Ta, edges with 4 Tl, and corners with 3 Tl.", "The relaxed crystal is itself among the listed phases, one from the Materials Project, and the Materials Project or the COD lists a sample in its space group.", "No moments survive from a start with parallel spins.", "The band gap is indirect, from a point near k = (−0.16, 0.21, 0.04) to the zone-boundary point k = (0, 0, 0.5). The least direct gap lies at a point near k = (0.15, −0.17, 0.03). Here k is in the reciprocal axes of the conventional cell."]}, "run_times": {"relaxation_and_ground_state": ["The learned potential PET-MAD, first guess at the structure, which DFT may not use (34 atoms): 15 s on 4 vCPUs (Intel Xeon).", "Our DFT code, r²SCAN+rVV10 single point, 2 runs (34 atoms): 17 s (12 k-points) and 28 s (18 k-points, spin-polarised) on 16 vCPUs (Intel Xeon).", "Our DFT code, r²SCAN+rVV10 relaxation, 2 runs (34 atoms): 29 s (60 k-points, 2 steps) and 35 s (18 k-points, 10 steps) on 16 vCPUs (AMD EPYC).", "Our DFT code, r²SCAN+rVV10 single point with band energies, 4 runs (34 atoms, 18 k-points): from 19 s (bands at 15 k-points) to 45 s (bands at 83 k-points) on 16 vCPUs, summing to 2.0 min.", "Our DFT code, r²SCAN+rVV10+SOC single point with band energies (34 atoms, 12 k-points, bands at 15 k-points): 84 s on 16 vCPUs (AMD EPYC).", "Together these used 85 vCPU-minutes."]}}